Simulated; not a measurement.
{"formula": "SrMgSn(PO4)2", "space_group": "P-1", "property": "phonon spectrum", "method": {"name": "harmonic phonons by finite displacements in r²SCAN", "program": "The DFT code for the forces and phonopy 4.13 for the interpolation, with our own scripts for the force constants and sums", "known_error": "In our tests of r²SCAN on insulators without moments, the highest optical frequency at Γ, without any longitudinal shift, was typically 1.3% from the measured one (91 crystals) and the entropy at 298 K 1.2% (62), with nine in ten within about 6 and 4%, but one soft polar mode was 30% too low."}, "notes": ["The force constants are from frozen waves at 8 distinct wavevectors, on a superlattice that is at least 10 Å across.", "The LO–TO splitting is from Born charges and ε∞ found by perturbation theory with r²SCAN.", "The optical frequencies at Γ are without the shift of the longitudinal modes.", "The sums over the modes are given whether or not the crystal survives to each temperature, and leave out anharmonicity and thermal expansion.", "An instability between the calculated wavevectors could be missed, as could a weak one to a uniform strain.", "The Debye temperature is that of a Debye spectrum with the same mean frequency, and can lie far from the usual one, which rests on the sound waves.", "Wavevectors q are in the reciprocal axes of the conventional cell.", "The values leave out spin–orbit coupling.", "The remaining notes are on the crystal's structure and ground state.", "The gap in r²SCAN is typically 20 to 30% too narrow, by our tests."], "caution": "Some of these results are doubtful; see the notes after them.", "structure": {"cell": {"a": 5.393, "b": 8.337, "c": 9.518, "alpha": 110.28, "beta": 106.14, "gamma": 92.78}, "sites": [["Sr", "2i", 0.1065, 0.2588, 0.5049], ["Mg", "2i", 0.3832, 0.6963, 0.8863], ["Sn", "2i", 0.0182, 0.8381, 0.1218], ["P", "2i", 0.1809, 0.5157, 0.2458], ["P", "2i", 0.4484, 0.9821, 0.7361], ["O", "2i", 0.0517, 0.6019, 0.8995], ["O", "2i", 0.1399, 0.7073, 0.2743], ["O", "2i", 0.1621, 0.4877, 0.3921], ["O", "2i", 0.2394, 0.0436, 0.6328], ["O", "2i", 0.312, 0.0631, 0.3198], ["O", "2i", 0.3126, 0.8277, 0.7532], ["O", "2i", 0.4417, 0.4887, 0.2128], ["O", "2i", 0.4144, 0.8671, 0.0988]], "relaxed_in": "r²SCAN", "starting_structure": "a calculated one from the Alexandria database"}, "values": {"has_imaginary_modes": false, "highest_frequency_cm-1": 1178, "optical_frequencies_at_gamma_cm-1": [57, 63, 70, 75, 92, 95, 99, 105, 110, 116, 118, 127, 128, 132, 138, 143, 152, 153, 160, 164, 169, 180, 189, 199, 200, 209, 220, 248, 252, 259, 274, 284, 291, 322, 327, 341, 362, 369, 373, 384, 395, 401, 403, 480, 490, 492, 507, 516, 526, 540, 542, 543, 558, 590, 592, 613, 618, 653, 661, 935, 939, 961, 963, 978, 981, 985, 993, 1023, 1037, 1088, 1095, 1113, 1118, 1128, 1137], "highest_longitudinal_frequency_at_gamma_cm-1": 1176, "frequencies_at_zone_boundary_cm-1": {"q = (0, 0, 1/2)": [35, 38, 47, 60, 70, 71, 87, 92, 100, 100, 103, 114, 114, 115, 120, 122, 135, 142, 144, 151, 155, 157, 171, 177, 187, 196, 199, 204, 209, 223, 243, 250, 263, 274, 285, 297, 327, 332, 347, 357, 369, 384, 387, 390, 400, 412, 480, 488, 492, 506, 523, 523, 542, 546, 548, 556, 591, 591, 617, 626, 652, 664, 939, 960, 963, 970, 976, 983, 985, 990, 1035, 1036, 1085, 1108, 1116, 1127, 1139, 1140], "q = (0, 1/2, 0)": [41, 48, 58, 66, 69, 71, 86, 90, 95, 98, 108, 109, 110, 118, 123, 135, 136, 136, 143, 153, 156, 159, 165, 175, 182, 182, 200, 202, 209, 219, 254, 255, 262, 271, 286, 290, 323, 328, 339, 360, 370, 388, 396, 399, 406, 406, 485, 488, 497, 500, 518, 529, 543, 545, 550, 558, 591, 594, 618, 620, 655, 657, 940, 947, 966, 967, 978, 982, 983, 1021, 1039, 1049, 1089, 1103, 1105, 1127, 1136, 1140], "q = (0, 1/2, 1/2)": [43, 47, 50, 51, 59, 65, 87, 88, 100, 102, 105, 105, 107, 122, 123, 133, 135, 143, 145, 152, 154, 163, 163, 169, 178, 187, 199, 207, 214, 215, 251, 251, 263, 270, 287, 289, 326, 327, 349, 354, 366, 377, 393, 394, 403, 405, 485, 490, 500, 502, 526, 527, 540, 545, 548, 561, 590, 594, 610, 622, 651, 666, 935, 936, 961, 971, 981, 982, 990, 1021, 1034, 1038, 1087, 1091, 1118, 1120, 1145, 1151], "q = (1/2, 1/2, 1/2)": [45, 57, 63, 69, 75, 76, 87, 92, 95, 110, 114, 118, 119, 123, 128, 134, 136, 137, 143, 143, 150, 161, 164, 170, 185, 192, 195, 204, 214, 226, 238, 242, 262, 265, 286, 295, 313, 314, 348, 352, 367, 367, 400, 406, 409, 422, 480, 486, 504, 506, 528, 530, 538, 550, 558, 558, 589, 593, 621, 627, 656, 664, 935, 941, 959, 968, 972, 982, 988, 991, 1047, 1053, 1086, 1093, 1115, 1122, 1158, 1159], "q = (1/2, 0, 1/2)": [46, 63, 63, 70, 72, 79, 90, 92, 108, 112, 114, 117, 122, 123, 124, 132, 136, 140, 143, 148, 158, 161, 167, 170, 176, 178, 196, 213, 213, 217, 233, 236, 273, 277, 277, 288, 311, 318, 347, 353, 377, 381, 398, 401, 411, 414, 477, 481, 502, 504, 525, 528, 538, 551, 560, 563, 591, 593, 617, 625, 662, 666, 933, 934, 961, 964, 978, 982, 987, 990, 1048, 1050, 1083, 1101, 1116, 1126, 1141, 1170], "q = (1/2, 1/2, 0)": [49, 52, 55, 64, 74, 83, 83, 96, 97, 99, 113, 119, 121, 124, 128, 129, 133, 135, 142, 144, 158, 158, 170, 178, 184, 194, 197, 199, 212, 230, 236, 244, 263, 266, 287, 290, 310, 319, 337, 361, 366, 369, 396, 408, 410, 423, 477, 482, 506, 511, 520, 530, 540, 548, 560, 563, 591, 592, 617, 621, 660, 665, 932, 934, 958, 970, 975, 981, 988, 993, 1048, 1052, 1084, 1094, 1119, 1125, 1151, 1164], "q = (1/2, 0, 0)": [57, 62, 67, 74, 78, 90, 92, 100, 100, 103, 106, 114, 116, 122, 125, 129, 133, 140, 148, 150, 154, 157, 170, 172, 174, 180, 189, 208, 218, 219, 237, 244, 263, 278, 280, 286, 312, 318, 337, 364, 377, 381, 400, 401, 409, 412, 477, 484, 500, 511, 520, 527, 541, 549, 555, 560, 592, 594, 621, 631, 657, 665, 935, 940, 960, 965, 972, 983, 987, 988, 1046, 1051, 1089, 1100, 1116, 1122, 1137, 1178]}, "dispersion_cm-1": {"(ζ, 0, 0)": {"ζ = 0": [0, 0, 0, 57, 63, 71, 75, 92, 95, 105, 106, 110, 117, 120, 127, 132, 132, 139, 143, 152, 153, 163, 164, 169, 180, 189, 199, 209, 212, 220, 252, 259, 259, 277, 288, 291, 327, 336, 362, 366, 369, 373, 389, 395, 401, 403, 480, 490, 492, 514, 522, 526, 541, 542, 547, 558, 593, 596, 613, 618, 661, 669, 935, 942, 961, 963, 978, 983, 985, 996, 1037, 1040, 1088, 1096, 1115, 1128, 1137, 1173], "ζ = 1/4*": [35, 38, 46, 64, 66, 76, 94, 98, 101, 106, 107, 113, 119, 123, 124, 131, 135, 139, 145, 147, 153, 162, 165, 166, 179, 189, 197, 204, 215, 216, 248, 251, 259, 276, 283, 290, 314, 336, 340, 363, 375, 383, 391, 398, 405, 409, 480, 486, 498, 511, 521, 527, 539, 547, 553, 557, 590, 596, 617, 626, 658, 669, 936, 941, 960, 965, 975, 983, 987, 992, 1041, 1046, 1088, 1101, 1112, 1128, 1134, 1175], "ζ = 1/2": [57, 62, 67, 74, 78, 90, 92, 100, 100, 103, 106, 114, 116, 122, 125, 129, 133, 140, 148, 150, 154, 157, 170, 172, 174, 180, 189, 208, 218, 219, 237, 244, 263, 278, 280, 286, 312, 318, 337, 364, 377, 381, 400, 401, 409, 412, 477, 484, 500, 511, 520, 527, 541, 549, 555, 560, 592, 594, 621, 631, 657, 665, 935, 940, 960, 965, 972, 983, 987, 988, 1046, 1051, 1089, 1100, 1116, 1122, 1137, 1178]}, "(0, ζ, 0)": {"ζ = 0": [0, 0, 0, 57, 63, 75, 79, 92, 95, 99, 105, 110, 116, 117, 127, 129, 132, 138, 143, 152, 157, 163, 167, 169, 189, 195, 199, 207, 209, 220, 252, 259, 260, 274, 287, 291, 325, 327, 341, 362, 369, 377, 395, 396, 401, 411, 490, 491, 492, 507, 519, 526, 542, 542, 548, 558, 593, 593, 617, 618, 655, 661, 935, 949, 963, 970, 978, 982, 985, 1020, 1037, 1051, 1088, 1099, 1115, 1128, 1130, 1137], "ζ = 1/4*": [24, 32, 43, 60, 64, 78, 80, 87, 96, 98, 107, 112, 114, 115, 125, 132, 135, 139, 145, 147, 156, 161, 169, 174, 186, 187, 198, 202, 213, 218, 253, 258, 261, 272, 288, 289, 323, 328, 340, 360, 370, 384, 392, 400, 403, 408, 487, 489, 495, 504, 518, 528, 542, 544, 548, 558, 592, 593, 617, 619, 654, 660, 938, 946, 966, 969, 977, 982, 983, 1021, 1037, 1051, 1088, 1100, 1110, 1128, 1133, 1139], "ζ = 1/2": [41, 48, 58, 66, 69, 71, 86, 90, 95, 98, 108, 109, 110, 118, 123, 135, 136, 136, 143, 153, 156, 159, 165, 175, 182, 182, 200, 202, 209, 219, 254, 255, 262, 271, 286, 290, 323, 328, 339, 360, 370, 388, 396, 399, 406, 406, 485, 488, 497, 500, 518, 529, 543, 545, 550, 558, 591, 594, 618, 620, 655, 657, 940, 947, 966, 967, 978, 982, 983, 1021, 1039, 1049, 1089, 1103, 1105, 1127, 1136, 1140]}, "(0, 0, ζ)": {"ζ = 0": [0, 0, 0, 57, 63, 75, 83, 92, 95, 99, 105, 110, 116, 117, 127, 132, 132, 138, 143, 152, 156, 163, 169, 178, 189, 199, 199, 206, 209, 220, 248, 252, 259, 275, 290, 291, 327, 331, 341, 362, 369, 383, 384, 395, 401, 410, 481, 490, 492, 509, 518, 526, 542, 542, 545, 558, 591, 593, 618, 625, 657, 661, 935, 959, 963, 969, 978, 983, 985, 993, 1034, 1037, 1088, 1102, 1116, 1128, 1137, 1142], "ζ = 1/4*": [21, 27, 41, 60, 62, 74, 83, 91, 96, 101, 105, 107, 116, 117, 124, 129, 133, 141, 146, 149, 152, 162, 171, 180, 187, 197, 198, 203, 210, 221, 245, 251, 261, 274, 286, 295, 327, 332, 343, 360, 369, 384, 385, 393, 400, 411, 481, 489, 492, 508, 520, 525, 541, 545, 547, 557, 591, 592, 617, 626, 654, 663, 937, 960, 963, 970, 977, 983, 985, 991, 1034, 1036, 1086, 1105, 1116, 1127, 1138, 1141], "ζ = 1/2": [35, 38, 47, 60, 70, 71, 87, 92, 100, 100, 103, 114, 114, 115, 120, 122, 135, 142, 144, 151, 155, 157, 171, 177, 187, 196, 199, 204, 209, 223, 243, 250, 263, 274, 285, 297, 327, 332, 347, 357, 369, 384, 387, 390, 400, 412, 480, 488, 492, 506, 523, 523, 542, 546, 548, 556, 591, 591, 617, 626, 652, 664, 939, 960, 963, 970, 976, 983, 985, 990, 1035, 1036, 1085, 1108, 1116, 1127, 1139, 1140]}}, "density_of_states": {"bin_width_cm-1": 100, "percent_of_modes": [11, 24, 11, 10, 7, 12, 5, 0, 0, 10, 5, 6]}, "mean_frequency_cm-1": 445, "mean_frequency_by_element_cm-1": {"Sr": 125, "Mg": 340, "Sn": 127, "P": 637, "O": 490}, "debye_temperature_of_the_mean_frequency_K": 854, "widest_gap_cm-1": 262, "branch_groups": [{"branches": 36, "range_cm-1": [0, 298], "kinetic_energy_percent": {"O": 52, "Sr": 17, "Sn": 16, "P": 10}}, {"branches": 10, "range_cm-1": [310, 423], "kinetic_energy_percent": {"O": 62, "Mg": 33}}, {"branches": 10, "range_cm-1": [476, 564], "kinetic_energy_percent": {"O": 78, "P": 16}}, {"branches": 2, "range_cm-1": [587, 597], "kinetic_energy_percent": {"O": 66, "P": 25}}, {"branches": 2, "range_cm-1": [610, 631], "kinetic_energy_percent": {"O": 70, "P": 24}}, {"branches": 2, "range_cm-1": [651, 670], "kinetic_energy_percent": {"O": 64, "P": 28}}, {"branches": 10, "range_cm-1": [932, 1055], "kinetic_energy_percent": {"O": 76, "P": 24}}, {"branches": 6, "range_cm-1": [1083, 1178], "kinetic_energy_percent": {"O": 59, "P": 41}}], "zero_point_energy_meV_per_atom": 82.8, "vibrational_free_energy_meV_per_atom": {"50 K": 82, "100 K": 80, "200 K": 70, "298 K": 52, "600 K": -34, "1000 K": -200}, "vibrational_entropy_J_per_K_mol_atoms": {"50 K": 2.1, "100 K": 6.3, "200 K": 13.9, "298 K": 20.1, "600 K": 33.9, "1000 K": 45.6}, "isochoric_heat_capacity_J_per_K_mol_atoms": {"50 K": 3.9, "100 K": 8.4, "200 K": 13.8, "298 K": 17.2, "600 K": 21.9, "1000 K": 23.7}, "isochoric_specific_heat_at_298_K_J_per_g_K": 0.53, "mean_on_site_force_constant_N_per_m": {"Sr": 98, "Mg": 199, "Sn": 180, "P": 1009, "O": 333}, "rms_displacement_along_one_axis_at_298_K_Å": null, "rms_displacement_along_one_axis_at_0_K_Å": null, "rms_displacement_by_axis_at_298_K_Å": null}, "ground_state": {"method": "r²SCAN", "program": "dft", "energy_above_hull_meV_per_atom": 46, "magnetic_order": "none"}, "notes_on_the_results": {"notes": ["No mode is imaginary at the wavevectors that were calculated. Between them the interpolation dips to 10i cm⁻¹ in a few modes, which is probably its own error. Calculated directly at q = (1/8, −1/8, 1/8), where it gave 10i, the lowest mode is 19 cm⁻¹.", "The zone's boundary is listed only where a wave doubles the cell. The softest mode there has 31% of its kinetic energy on Sn, 30% on O, 18% on Sr and 14% on P. O moves furthest.", "The displacements are unsettled and may be far off, and the sums at 50 to 200 K are less sure than the rest, since they rest on the longest waves, which the interpolation makes too soft.", "The dispersion's lines are in the reciprocal axes of the conventional cell, and run from Γ up to the wave that doubles the primitive cell. A point with * is interpolated, which is least sure for the lowest branches, and can make a real mode imaginary. At ζ = 0 the longitudinal modes have their shift for that direction. Here the interpolation may well make the lowest modes too soft.", "The remaining notes are on the crystal's structure and ground state.", "The crystal's relaxation moved far from the starting structure."]}, "run_times": {"this_property": ["r²SCAN single point, 393 runs: from 8 s (26 atoms, 48 k-points) to 6.4 min (208 atoms, 9 k-points) on 16 vCPUs, summing to 6.2 h.", "r²SCAN DFPT permittivity and Born charges with their ground state (26 atoms, 36 k-points, further k-points of its own for the field's response): 40 s on 16 vCPUs (Intel Xeon).", "phonopy, phonon spectrum and thermal properties from given force constants (26 atoms): 14 s on 4 vCPUs (AMD EPYC).", "phonopy, phonon density of states from given force constants (26 atoms): 4 s on 4 vCPUs (AMD EPYC).", "phonopy, phonon dispersion from given force constants (26 atoms): 1 s on 4 vCPUs (AMD EPYC).", "Together these used 100 vCPU-hours."]}}